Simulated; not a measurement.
{"formula": "NiIr4", "space_group": "R-3m", "property": "magnetic moments under pressure", "method": {"name": "r²SCAN, from cells of slightly less and more volume with the shape and atoms relaxed, at 0 K", "program": "dft", "known_error": "In our tests of r²SCAN on three strongly magnetic metals, the net moment's fall with pressure was within 12% of the measured one in two of them, but three times too small in YFe₂, and in 29 crystals whose d ln m/d ln V was 1 or more, another meta-GGA found no magnetic order in half, and typically differed by a factor of two in the rest."}, "notes": ["The values leave out spin–orbit coupling.", "The remaining notes are on the crystal's structure and ground state.", "Another structure of this formula, one from Alexandria in space group I4/m, lies 12 meV per atom below the crystal.", "r²SCAN can give a metal moments that are too large, or that the real one lacks, and can choose the wrong order."], "caution": "The crystal's structure or ground state is in some doubt; see the notes after the results.", "values": {"log_moment_slope_with_log_volume": 4.61, "hydrostatic_bulk_modulus_GPa": 333}, "structure": {"cell": {"a": 2.699, "c": 32.373}, "sites": [["Ni", "3a", 0, 0, 0], ["Ir", "6c", 0, 0, 0.201], ["Ir", "6c", 0, 0, 0.3969]], "relaxed_in": "r²SCAN", "starting_structure": "a calculated one from the Alexandria database"}, "ground_state": {"method": "r²SCAN", "program": "dft", "energy_above_hull_meV_per_atom": 28, "magnetic_order": "ferromagnetic", "kind_of_order_is_decided_in_this_method": false}, "notes_on_the_results": {"notes": ["With 2% less and more volume (steps of 0.02 in ln V), and the shape and atoms relaxed, in the same magnetic order, the pressure changes by +7.00 and −6.32 GPa, which is a bulk modulus of 333 GPa. Each 1% of volume changes a by 0.32% and c by 0.37%.", "The integral of the spin density's size, which is 0.22 μB per atom, changes by −9.70% when squeezed and by +8.76% when stretched, so d ln m/d ln V is 4.61. The net moment changes by −0.076 and +0.067 μB per formula unit.", "The remaining notes are on the crystal's structure and ground state.", "The magnetic order is undecided, since the lowest states are too close to rank with confidence."]}, "run_times": {"this_property": ["r²SCAN relaxation in a fixed cell, 5 runs (5 atoms, 1,568 k-points, spin-polarised): from 10 s (2 steps) to 19 s (3 steps) on 16 vCPUs (AMD EPYC), summing to 77 s."]}}